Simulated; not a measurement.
{"material": "amorphous SiO₂/largely crystalline HfO₂ with an oxide layer of 50% Pr and 50% Ti, at 3.6×10¹⁴ cations/cm²", "family": "thinner and thicker dipole layers between amorphous silica and largely crystalline hafnia", "design": {"dopant": "Pr", "codopant": "Ti", "share": 50, "cations": 4}, "added_cations_1e14_per_cm2": {"Pr": 1.81, "Ti": 1.81}, "method": "Learned potentials made this structure. NEP89 quenched the two films, and PET-MAD relaxed them, and then, with every mass set to 25 u, melted the middle of the stack at 5000 K, held it at 3200 K for 4.5 ps, cooled it to 1400 K in 9 ps and then to 100 K, and relaxed it. r²SCAN in our DFT code at 500 eV (PAW, Γ point, dipole correction) then relaxed it for up to 12 steps, towards 0.12 eV/Å. Atoms tagged 0 stayed where the potentials put them, and those tagged 2 moved as one body. The undoped stacks' and crystalline oxides' values were calculated beforehand in our DFT code, with the same PAW files. A threshold shift is the vacuum step of a blank, which is the same stack with a layer of HfO₂, less this stack's. The learned potential is poor for open 4f shells, so it melted La in place of Pr, and only the DFT relaxation tells the two apart. There Pr is trivalent, with its 4f electrons held in the core, so their levels are left out of the gap. The blank's layer has as many cations as this one. What HSE06 adds to the blank is taken from a blank with eight. No cell was tested for whether bonds still join the silica to the hafnia.", "check_against_measurements": "At this dose the method failed its check. With La, Al and Y, mean shifts from the blank were 0.165 V off, where predicting no shift gives 0.166, though the three came out in the measured order. From the stack with no layer, which wasn't the check's zero, they were 0.05 V off. The measured values were interpolated or scaled from other doses, and the other elements and quantities are unchecked at this one. No measured shift was compared for Pr. Measured with Ti alone, in other stacks: about +0.25 V for 1 nm of its oxide (Maeng et al., Applied Physics Letters 96, 082905, 2010).", "limits": "There is no silicon channel, gate metal or fixed charge, and the layer was put at the interface by hand. The potentials have no explicit long-range electrostatics. PET-MAD's energies favour large dipoles more than r²SCAN's do, so it probably exaggerates differences between layers. The slab's free faces can set its gap. The melt's height is fixed by an assumed volume for each oxide, which the added thickness mostly repeats.", "note": "This is one small glass. Its step scatters from glass to glass by 0.6 to 1.2 V, depending on the layer, so only the mean of many is a prediction. A state's shares are as our DFT code divides it among the atoms, and another division would give other shares.", "caution": "Some of these results are doubtful; see the notes after them.", "zero_of_the_shifts": "The blank only adds HfO₂ to HfO₂, which should shift nothing, yet its vacuum step lies 0.21 ± 0.05 V from that of the stack with no layer, for an unknown cause. So the zero of these shifts is unsure by about that much, and those from the blank were mostly more negative than the measured ones.", "threshold_shift_of_all_cells_V": {"mean": -0.266, "standard_error": 0.067, "cells": 128, "mean_from_the_stack_with_no_layer": -0.053}, "r2SCAN": {"vacuum_step_hafnia_less_silica_eV": -1.384, "slab_gap_eV": 3.524, "highest_filled_state_shares": {"Si": 0.0, "O": 0.95, "Hf": 0.04, "Pr": 0.0, "Ti": 0.0}, "lowest_empty_state_shares": {"Si": 0.0, "O": 0.22, "Hf": 0.08, "Pr": 0.0, "Ti": 0.7}, "threshold_shift_V": -0.423, "largest_force_left_eV_per_angstrom": 0.933, "dopants": {"Pr": {"effective_coordination_number": 4.58, "oxygen_bond_angstrom": 2.352, "share_of_its_oxygens_on_Si": 0.44, "share_of_its_oxygens_on_Hf": 0.56}, "Ti": {"effective_coordination_number": 4.76, "oxygen_bond_angstrom": 1.915, "share_of_its_oxygens_on_Si": 0.1, "share_of_its_oxygens_on_Hf": 0.9}}, "Si_O_Si_bridges": 44, "oxygens_on_one_Si": 8, "O_O_bonds": 0}, "structure_from_the_learned_potentials": {"cell_angstrom": [10.5, 10.5, 28.0], "elements": "Si O O Si O O Si O O O O O O O O O O O Si Si O Si O O O O Si Si O O Si O O Si Si O Si O Si Si O O O O Si Si O O O O O O O Si Si O O O Si Si Si O O Si O O O Si O O O Si O Hf Hf O Hf O O O Hf O O Hf O O O O O O Hf Hf Hf O O O O Hf O Hf Hf O O Hf Hf O O Hf O Hf Hf O Hf O Hf O Hf O O O O O Hf O O Hf O O O Hf O O O O O O O O O O O Hf O Hf Pr O Ti O Ti O O O Pr O O", "tags": "11011001011100100110111101100100010001010000011110010010001101101000101011122212211221222112121122221112122112222112111122112212112121122122111211111111111", "positions_angstrom": [[5.086, 9.28, 11.244], [3.506, 6.606, 9.975], [6.627, 9.704, 5.542], [9.889, 2.075, 12.345], [7.277, 5.996, 12.528], [6.718, 4.893, 7.736], [4.509, 2.993, 8.449], [5.881, 2.933, 9.297], [7.6, 8.615, 7.834], [10.33, 0.567, 11.927], [4.252, 7.959, 11.954], [5.246, 2.249, 16.818], [5.556, 5.339, 5.399], [1.045, 4.351, 6.06], [4.118, 9.885, 10.07], [8.348, 3.036, 8.4], [1.243, 9.675, 5.673], [9.683, 5.756, 11.645], [0.649, 6.042, 11.023], [0.204, 8.68, 6.45], [7.86, 6.948, 10.014], [4.404, 4.439, 13.714], [2.325, 10.455, 12.548], [0.394, 7.191, 9.926], [4.457, 6.346, 7.519], [0.554, 2.442, 13.486], [3.408, 6.586, 11.586], [7.862, 9.688, 6.619], [9.864, 2.401, 6.363], [1.309, 4.661, 10.458], [4.021, 10.445, 8.559], [7.293, 3.114, 5.951], [2.915, 6.08, 5.426], [0.895, 3.112, 10.059], [3.371, 5.82, 8.581], [4.822, 3.277, 6.87], [7.117, 3.914, 8.98], [8.4, 2.136, 12.883], [1.555, 5.878, 6.315], [8.12, 5.828, 11.164], [3.652, 4.265, 8.999], [3.831, 10.454, 5.439], [1.917, 5.953, 7.897], [3.85, 1.557, 8.648], [6.113, 4.17, 6.398], [1.347, 0.403, 11.362], [6.454, 9.015, 10.392], [2.267, 0.502, 18.692], [5.314, 10.131, 12.596], [1.891, 1.73, 6.292], [5.171, 9.845, 7.577], [1.774, 1.824, 10.597], [8.015, 0.734, 7.108], [0.844, 2.901, 6.796], [7.112, 5.762, 14.139], [9.223, 9.119, 5.941], [2.683, 10.059, 7.723], [0.941, 3.118, 8.41], [0.119, 8.754, 9.62], [7.706, 8.474, 9.498], [2.395, 0.167, 6.237], [1.814, 6.67, 12.029], [7.962, 4.424, 14.652], [8.362, 2.306, 6.929], [1.224, 9.672, 10.317], [4.749, 7.971, 5.52], [0.517, 7.113, 6.058], [4.431, 6.442, 5.904], [9.088, 9.194, 9.968], [0.293, 8.938, 8.057], [10.033, 2.942, 10.943], [5.069, 9.499, 5.978], [7.629, 7.05, 14.956], [6.527, 2.271, 18.431], [9.031, 0.499, 16.833], [3.711, 9.226, 20.781], [4.829, 7.478, 21.07], [6.194, 0.475, 22.543], [2.344, 7.49, 18.77], [3.71, 5.731, 20.782], [4.826, 0.477, 21.068], [2.614, 5.449, 17.361], [3.034, 7.198, 15.339], [7.492, 9.22, 22.171], [3.711, 2.229, 20.78], [0.375, 6.416, 17.002], [8.962, 5.724, 20.782], [6.238, 2.221, 20.584], [8.636, 0.471, 22.593], [3.063, 4.238, 14.802], [9.159, 7.378, 16.23], [2.244, 9.225, 22.175], [3.723, 7.459, 17.29], [3.387, 3.978, 22.594], [5.02, 2.998, 13.494], [4.758, 3.753, 18.942], [8.636, 3.969, 22.592], [4.826, 3.979, 21.068], [8.641, 7.472, 22.599], [7.489, 2.22, 22.169], [3.673, 0.506, 17.268], [7.603, 7.789, 17.895], [0.344, 1.531, 16.492], [2.241, 2.227, 22.17], [1.459, 5.902, 15.391], [0.945, 3.977, 22.544], [8.963, 9.22, 20.781], [1.024, 9.181, 18.424], [5.523, 5.433, 14.394], [10.08, 7.472, 21.073], [10.076, 3.972, 21.069], [0.992, 9.216, 20.591], [7.491, 5.721, 22.171], [10.25, 0.504, 18.884], [6.315, 9.254, 18.442], [3.393, 7.479, 22.601], [1.004, 2.124, 18.459], [7.936, 0.105, 15.34], [3.936, 5.283, 12.378], [5.047, 0.519, 18.901], [6.24, 9.218, 20.587], [6.199, 7.472, 22.544], [1.61, 2.418, 15.138], [3.033, 0.904, 15.294], [6.195, 3.975, 22.542], [2.241, 5.727, 22.174], [10.017, 9.157, 16.925], [0.988, 2.221, 20.586], [0.361, 4.064, 18.819], [4.13, 4.016, 17.138], [6.239, 5.722, 20.586], [10.386, 7.448, 19.054], [0.989, 5.721, 20.588], [5.26, 5.758, 17.098], [8.461, 5.531, 17.047], [3.387, 0.478, 22.593], [8.961, 2.22, 20.778], [2.514, 9.234, 16.971], [0.95, 7.472, 22.549], [0.945, 0.477, 22.544], [7.539, 0.405, 18.25], [6.762, 5.906, 18.414], [5.16, 7.521, 18.935], [10.077, 0.471, 21.069], [6.618, 1.364, 13.868], [7.592, 4.524, 10.379], [1.105, 5.962, 18.642], [7.31, 4.035, 18.77], [8.972, 4.052, 16.118], [10.475, 6.965, 14.703], [2.579, 2.633, 17.215], [0.344, 4.09, 15.652], [3.358, 9.366, 14.078], [8.287, 2.531, 16.861], [4.981, 9.271, 16.893]]}, "structure_after_r2SCAN": {"cell_angstrom": [10.5, 10.5, 28.0], "elements": "Si O O Si O O Si O O O O O O O O O O O Si Si O Si O O O O Si Si O O Si O O Si Si O Si O Si Si O O O O Si Si O O O O O O O Si Si O O O Si Si Si O O Si O O O Si O O O Si O Hf Hf O Hf O O O Hf O O Hf O O O O O O Hf Hf Hf O O O O Hf O Hf Hf O O Hf Hf O O Hf O Hf Hf O Hf O Hf O Hf O O O O O Hf O O Hf O O O Hf O O O O O O O O O O O Hf O Hf Pr O Ti O Ti O O O Pr O O", "tags": "11011001011100100110111101100100010001010000011110010010001101101000101011122212211221222112121122221112122112222112111122112212112121122122111211111111111", "positions_angstrom": [[5.167, 9.332, 11.192], [3.424, 6.736, 9.914], [6.627, 9.704, 5.542], [9.918, 2.427, 12.257], [7.262, 6.412, 12.246], [6.718, 4.893, 7.736], [4.509, 2.993, 8.449], [5.881, 2.937, 9.304], [7.6, 8.615, 7.834], [10.432, 0.898, 12.054], [4.293, 8.102, 11.927], [5.372, 3.152, 16.204], [5.556, 5.339, 5.399], [1.045, 4.351, 6.06], [4.171, 9.896, 10.047], [8.348, 3.036, 8.4], [1.243, 9.675, 5.673], [9.719, 5.86, 11.593], [0.689, 6.194, 11.012], [0.204, 8.68, 6.45], [8.117, 6.956, 9.776], [4.739, 4.638, 13.376], [2.411, 10.568, 12.281], [0.568, 7.536, 10.163], [4.457, 6.346, 7.519], [0.622, 3.161, 13.103], [3.502, 6.733, 11.522], [7.862, 9.688, 6.619], [9.864, 2.401, 6.363], [1.288, 4.848, 10.353], [4.021, 10.445, 8.559], [7.293, 3.114, 5.951], [2.915, 6.08, 5.426], [0.878, 3.287, 10.014], [3.371, 5.82, 8.581], [4.822, 3.277, 6.87], [7.117, 3.914, 8.98], [8.499, 2.418, 12.969], [1.555, 5.878, 6.315], [8.18, 5.937, 11.021], [3.652, 4.265, 8.999], [3.831, 10.454, 5.439], [1.917, 5.953, 7.897], [3.85, 1.557, 8.648], [6.113, 4.17, 6.398], [1.359, 0.694, 11.307], [6.486, 8.884, 10.365], [2.337, 1.436, 18.018], [5.489, 10.317, 12.436], [1.891, 1.73, 6.292], [5.171, 9.845, 7.577], [1.843, 2.145, 10.669], [8.015, 0.734, 7.108], [0.844, 2.901, 6.796], [7.192, 6.384, 13.875], [9.223, 9.119, 5.941], [2.683, 10.059, 7.723], [0.941, 3.118, 8.41], [0.117, 8.994, 9.628], [7.765, 8.491, 9.454], [2.395, 0.167, 6.237], [1.897, 6.645, 12.138], [8.291, 5.279, 14.378], [8.362, 2.306, 6.929], [1.076, 10.161, 10.108], [4.749, 7.971, 5.52], [0.517, 7.113, 6.058], [4.431, 6.442, 5.904], [9.06, 9.333, 9.96], [0.293, 8.938, 8.057], [9.941, 3.082, 10.743], [5.069, 9.499, 5.978], [7.446, 7.811, 14.539], [6.686, 3.263, 17.782], [9.218, 1.4, 16.472], [3.801, 10.246, 20.109], [4.918, 8.498, 20.398], [6.283, 1.495, 21.87], [2.362, 8.378, 18.256], [3.799, 6.751, 20.11], [4.916, 1.497, 20.395], [2.79, 6.267, 17.066], [2.957, 7.88, 14.803], [7.582, 10.24, 21.499], [3.801, 3.249, 20.108], [0.559, 7.586, 16.249], [9.051, 6.744, 20.11], [6.327, 3.241, 19.912], [8.726, 1.491, 21.92], [3.411, 4.64, 14.402], [9.069, 8.612, 15.633], [2.333, 10.245, 21.502], [3.715, 8.13, 16.826], [3.477, 4.998, 21.922], [5.313, 3.2, 13.14], [5.037, 4.744, 18.266], [8.726, 4.989, 21.919], [4.915, 4.999, 20.396], [8.73, 8.492, 21.926], [7.578, 3.24, 21.496], [3.845, 1.571, 16.663], [7.708, 8.766, 17.41], [0.349, 2.678, 16.007], [2.33, 3.247, 21.498], [1.171, 7.014, 14.455], [1.034, 4.997, 21.872], [9.052, 10.24, 20.109], [1.286, 10.108, 17.806], [5.744, 5.653, 14.203], [10.17, 8.492, 20.401], [10.166, 4.992, 20.396], [1.081, 10.236, 19.918], [7.581, 6.741, 21.499], [10.331, 1.528, 18.268], [6.413, 10.295, 17.654], [3.482, 8.499, 21.928], [1.148, 3.125, 17.858], [8.107, 0.235, 15.332], [4.25, 5.422, 12.04], [5.148, 1.486, 18.277], [6.329, 10.238, 19.914], [6.289, 8.492, 21.872], [1.742, 3.344, 14.663], [2.972, 1.743, 14.786], [6.284, 4.995, 21.87], [2.33, 6.747, 21.502], [10.408, 10.202, 16.337], [1.077, 3.241, 19.914], [0.294, 5.053, 18.081], [4.293, 4.983, 16.438], [6.328, 6.742, 19.914], [10.42, 8.426, 18.376], [1.078, 6.741, 19.916], [5.37, 6.764, 16.534], [8.692, 6.659, 16.519], [3.476, 1.498, 21.92], [9.05, 3.24, 20.106], [2.908, 10.044, 16.468], [1.039, 8.492, 21.877], [1.035, 1.497, 21.871], [7.675, 1.384, 17.809], [6.933, 6.88, 17.789], [5.167, 8.668, 18.218], [10.166, 1.491, 20.396], [6.665, 1.466, 13.73], [7.576, 4.598, 10.36], [1.047, 6.941, 17.926], [7.612, 5.014, 17.98], [9.174, 4.975, 15.9], [10.199, 8.138, 13.982], [2.759, 3.573, 16.719], [0.486, 5.179, 15.059], [3.595, 10.015, 13.987], [8.335, 3.297, 16.279], [5.321, 10.653, 15.936]]}, "notes_on_the_results": {"known_limit": "Where our DFT code holds a lanthanide's 4f shell in the core, it uses pslibrary's PAW files with an added f projector. That projector was set by agreement with VASP, so a repeat in VASP isn't wholly independent. "}, "run_times": ["melt and quench of 2 cells with the learned potential PET-MAD, 64 runs (155 atoms): 2,982 to 7,378 s each on 4 vCPUs (AMD EPYC, Intel Xeon).", "r²SCAN relaxation in our DFT code, 128 runs (155 atoms): 131 to 1,157 s each on 16 vCPUs (AMD EPYC, Intel Xeon).", "HSE06 single point in our DFT code, 4 runs (155 atoms): 582 to 663 s each on 16 vCPUs (AMD EPYC)."]}